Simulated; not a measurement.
{"formula": "CrHfTaO6", "space_group": "P4_2nm", "property": "a calculation that gave no result", "of": {"calculation": "a switching path"}, "method": {"name": "a switching path, for the crystal as relaxed in r²SCAN+U (U = 1 eV on Cr)", "program": "The DFT code for the ground state"}, "notes": ["The remaining notes are on the crystal's structure and ground state.", "In our tests on oxides, the gap in r²SCAN with a U missed measured ones by 0.5 eV on average, and was about as often too wide as too narrow.", "r²SCAN+U can choose the wrong magnetic order, or give one to a crystal that really has none."], "structure": {"cell": {"a": 4.713, "c": 9.266}, "sites": [["Cr", "2a", 0, 0, 0], ["Hf", "2a", 0, 0, 0.3308], ["Ta", "2a", 0, 0, 0.6659], ["O", "4c", 0.189, 0.189, 0.8325], ["O", "4c", 0.1984, 0.1984, 0.5078], ["O", "4c", 0.2003, 0.2003, 0.162]], "relaxed_in": "r²SCAN+U (U = 1 eV on Cr)", "starting_structure": "a calculated one from the Alexandria database"}, "ground_state": {"method": "r²SCAN+U", "program": "dft", "energy_above_hull_meV_per_atom": 23, "magnetic_order": "antiferromagnetic"}, "notes_on_the_results": {"notes": ["The polarisation would be the change from a reference, a non-polar structure halfway to the reversed crystal, and each one that DFT was given couldn't be relaxed, or changed too far as it relaxed. The search found only far references, which take a large shear, or a shift of over 1.2 Å for some atom or 0.56 Å as a root mean square. A real crystal may well not switch by so long a route."]}, "run_times": {"this_calculation": ["r²SCAN+U relaxation, 2 runs (36 atoms, spin-polarised): 43 s (40 k-points, 2 steps) and 2.0 min (24 k-points, 20 steps) on 16 vCPUs (AMD EPYC).", "r²SCAN+U single point (36 atoms, 84 k-points, spin-polarised): 41 s on 16 vCPUs (AMD EPYC).", "Together these used 55 vCPU-minutes."]}}